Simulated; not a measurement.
{"formula": "Ti6Pt5Ga", "space_group": "C2/m", "property": "altermagnetism and spin splitting", "method": {"name": "r²SCAN", "program": "dft", "known_error": "Its classing of a given order agreed with a second analysis for all 137 antiferromagnets in our tests, so it is as sure as the calculated order and structure."}, "notes": ["In the calculated order, spins are parallel out to 2.83 Å, and opposed in all of the Ti2–Ti2 pairs at 3.86 Å and in all of the Ti1–Ti2 pairs at 3.93 Å. An element's sites are numbered as they come in the structure. The real crystal's pattern can be another.", "The values leave out spin–orbit coupling.", "The remaining notes are on the crystal's structure and ground state.", "r²SCAN can give a metal moments that are too large, or that the real one lacks, and can choose the wrong order."], "structure": {"cell": {"a": 13.69, "b": 5.615, "c": 4.813, "beta": 90.96}, "sites": [["Ti", "4g", 0, 0.2484, 0], ["Ti", "8j", 0.1684, 0.2495, 0.6689], ["Pt", "2c", 0, 0, 0.5], ["Pt", "4i", 0.165, 0, 0.1692], ["Pt", "4i", 0.335, 0, 0.8338], ["Ga", "2d", 0, 0.5, 0.5]], "relaxed_in": "r²SCAN", "starting_structure": "a calculated one from the Alexandria database"}, "values": {"is_altermagnet": false, "largest_spin_moment_within_a_sphere_μB": 0.65, "best_other_order_less_best_altermagnet_meV_per_magnetic_atom": -41}, "ground_state": {"method": "r²SCAN", "program": "dft", "energy_above_hull_meV_per_atom": 22, "magnetic_order": "antiferromagnetic"}, "notes_on_the_results": {"notes": ["It isn't an altermagnet, since a translation takes one spin's atoms to the other's, which makes the two spins' bands the same at every k-point. Of the orders that were searched, the best altermagnet lies 41 meV per Ti higher. That compares the best order of each sort on the structure and k-points of the search's rougher runs, and so leaves out what each gains by relaxing."]}}